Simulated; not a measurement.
{"formula": "Cs2Mg(SeO4)2·6H2O", "space_group": "P2_1/c", "property": "effective masses", "method": {"name": "r²SCAN without spin–orbit coupling or phonons, as the bare bands' conductivity masses, averaged over each edge's carriers at 300 K", "program": "The DFT code and BoltzTraP2 26.3.1", "known_error": "We have no test on bands as narrow as its holes', whose masses depend strongly on the functional, and whose real carriers often hop as small polarons, while in our tests the electrons' masses of 12 semiconductors were 8% off HSE06's."}, "notes": ["A carrier's mass is the harmonic mean over directions.", "The distance to the next band is the least at one k-point, among the states within 0.1 eV of the edge.", "A density-of-states mass gives the effective density of states at 300 K, and can lie under the conductivity mass where a band isn't parabolic.", "Values are capped at 50 mₑ. A heavier mass is only rough, and the interpolation's noise can make it far too light.", "Coordinates of k are in the reciprocal axes of the conventional cell.", "The remaining notes are on the crystal's structure and ground state.", "The gap in r²SCAN is typically 20 to 30% too narrow, by our tests."], "structure": {"cell": {"a": 6.473, "b": 12.997, "c": 9.483, "beta": 106.05}, "sites": [["Cs", "4e", 0.3477, 0.1487, 0.6332], ["Mg", "2a", 0, 0, 0], ["H", "4e", 0.0108, 0.6799, 0.6488], ["H", "4e", 0.0742, 0.5939, 0.7678], ["H", "4e", 0.0908, 0.1276, 0.2326], ["H", "4e", 0.3134, 0.0942, 0.2055], ["H", "4e", 0.3333, 0.5582, 0.4017], ["H", "4e", 0.3142, 0.6351, 0.5221], ["Se", "4e", 0.2597, 0.6447, 0.1013], ["O", "4e", 0.0068, 0.1062, 0.8347], ["O", "4e", 0.0404, 0.6859, 0.1413], ["O", "4e", 0.16, 0.1061, 0.1578], ["O", "4e", 0.1974, 0.5728, 0.9531], ["O", "4e", 0.2853, 0.5632, 0.4908], ["O", "4e", 0.4068, 0.5749, 0.2384], ["O", "4e", 0.4051, 0.7439, 0.0784]], "relaxed_in": "r²SCAN", "starting_structure": "a measured one from the Crystallography Open Database"}, "values": {"electron_mass_mₑ": 0.63, "electron_masses_by_direction_mₑ": {"at 22° from a": 0.61, "along [101]": 0.63, "along b": 0.65}, "electron_density_of_states_mass_mₑ": 0.62, "effective_density_of_conduction_states_at_300_K_per_cm3": 1.2e+19, "conduction_bottom_at": "Γ", "distance_to_the_next_conduction_band_eV": 0.49, "hole_mass_mₑ": 32, "hole_masses_by_direction_mₑ": {"along b": 21, "at 13° from the normal to the bc plane": 27, "at 13° from c": "over 50"}, "hole_density_of_states_mass_mₑ": 18, "effective_density_of_valence_states_at_300_K_per_cm3": 2e+21, "valence_top_at": "near k = (0.35, 0, −0.39)", "distance_to_the_next_valence_band_eV": 0.0}, "ground_state": {"method": "r²SCAN", "program": "dft", "energy_above_hull_meV_per_atom": 0, "magnetic_order": "none"}, "notes_on_the_results": {"notes": ["The valence band comes within 0.02 eV of its top at Γ too.", "Holes, whose edge lies at a point near k = (0.35, 0, −0.39): 20.9 mₑ along b, 26.8 at 13° from the normal to the bc plane and 100 at 13° from c, with a harmonic mean of 31.6. Their band comes within 0.02 eV of that edge at Γ, where the gap counts as direct. Their density-of-states mass, with all bands and valleys, is 18.4 mₑ. At the edge's own wavevector, the next band lies 0.03 eV lower. Among the states within 0.1 eV of the edge, that vertical distance falls to zero.", "The interpolation failed our checks on a uniform k-mesh of 90 points, so these masses are from one of 180, with any finer points near the band edges."]}, "run_times": {"this_property": ["r²SCAN single point with band energies, 14 runs (62 atoms, 12 k-points): from 9 s (bands at 1 k-point) to 2.2 min (bands at 529 k-points) on 16 vCPUs (AMD EPYC), summing to 16 min.", "BoltzTraP2, band interpolation and Boltzmann transport (62 atoms, 14 bands, 373 irreducible k-points): 12 s on 4 vCPUs (AMD EPYC).", "BoltzTraP2, band interpolation and Boltzmann transport (62 atoms, 14 bands, 1,075 irreducible k-points): 56 s on 32 vCPUs (AMD EPYC).", "Together these used 4.9 vCPU-hours."]}}